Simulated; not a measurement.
{"formula": "MnSn2", "space_group": "I4/mcm", "property": "altermagnetism and spin splitting", "method": {"name": "r²SCAN", "program": "dft", "known_error": "Its classing of a given order agreed with a second analysis for all 137 antiferromagnets in our tests, so it is as sure as the calculated order and structure."}, "notes": ["In the calculated order, spins are opposed in half of the Mn–Mn pairs at 2.79 Å. The real crystal's pattern can be another.", "The values leave out spin–orbit coupling.", "The remaining notes are on the crystal's structure and ground state.", "r²SCAN puts grey tin, the reference for Sn, about 0.1 eV per atom too far below white tin, the metal (against the real difference in Mehl et al., arXiv:2010.07168). So a metal's formation energy can be about 0.1 eV too high for each Sn atom, as our fit to measured intermetallics also finds, with a wide scatter. That changes its energy above the hull only where elemental Sn is a competing phase.", "r²SCAN can give a metal moments that are too large, or that the real one lacks, and can choose the wrong order.", "r²SCAN's large moments on Mn made several metals' volumes over 5% too large in our tests."], "caution": "The crystal's structure or ground state is in some doubt; see the notes after the results.", "values": {"is_altermagnet": false, "largest_spin_moment_within_a_sphere_μB": 3.58}, "measured": ["Measured: ordered moment 2.33 μB (tetragonal, for Mn, 4.2 K).", "Measured: ordered moment 2.3 μB (tetragonal, for Mn, neutron diffraction)."], "structure": {"cell": {"a": 6.734, "c": 5.577}, "sites": [["Mn", "4a", 0, 0, 0.25], ["Sn", "8h", 0.1656, 0.6656, 0]], "relaxed_in": "r²SCAN", "starting_structure": "a measured one from the Crystallography Open Database"}, "ground_state": {"method": "r²SCAN", "program": "dft", "energy_above_hull_meV_per_atom": 49, "magnetic_order": "antiferromagnetic"}, "notes_on_the_results": {"notes": ["It isn't an altermagnet, since a translation takes one spin's atoms to the other's, which makes the two spins' bands the same at every k-point. None of the orders that were searched is one.", "The remaining notes are on the crystal's structure and ground state.", "Its volume ends 6% larger than in the measured structure from which it began, which is beyond the usual error.", "In its magnetic order, a distortion shifts atoms by up to 0.03 Å, which is averaged out in the structure that is given."]}}